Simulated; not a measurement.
{"formula": "FeCo5", "space_group": "P-62m", "property": "Bader charges", "method": {"name": "r²SCAN, with Bader's analysis of the density", "program": "our DFT code", "known_error": "In our tests on over 100 crystals, our DFT code's and VASP's mean charges of an element differed by 0.01 e in the median, and by about 0.3 e at most, in perchlorates, where our DFT code's match a calculation with all the electrons."}, "notes": ["A Bader charge is not an oxidation state: in a salt it's usually smaller, and in an alloy it also counts how the atoms share the space.", "Our own script averages the atoms' charges, and gives any maximum of the density on a bond between two like atoms of a non-metal or metalloid to those atoms.", "Electrons between the atoms, as in an electride, count as an atom's unless the density has a maximum there.", "The remaining notes are on the crystal's structure and ground state.", "r²SCAN puts the magnetic metals Cr, Fe and Co too low in energy beside many of their compounds, so one that has been made can seem unstable, most of all where that element is among its competing phases.", "r²SCAN can give a metal moments that are too large, or that the real one lacks, and can choose the wrong order."], "caution": "The crystal's structure or ground state is in some doubt; see the notes after the results.", "values": {"mean_charges_e": {"Fe": 0.26, "Co": -0.05}, "mean_basin_volumes_Å3": {"Fe": 10.5, "Co": 10.9}}, "structure": {"cell": {"a": 4.285, "c": 4.097}, "sites": [["Fe", "1a", 0, 0, 0], ["Co", "2c", "1/3", "2/3", 0], ["Co", "3g", 0.3371, 0, 0.5]], "relaxed_in": "r²SCAN", "starting_structure": "a calculated one from the Alexandria database"}, "ground_state": {"method": "r²SCAN", "program": "our DFT code", "energy_above_hull_meV_per_atom": 131, "magnetic_order": "ferromagnetic"}, "notes_on_the_results": {"notes": ["The remaining notes are on the crystal's structure and ground state.", "Another structure of this formula, one from Alexandria in space group Cmmm, lies 72 meV per atom below the crystal."]}, "run_times": {"this_property": ["Our DFT code, r²SCAN single point with Bader charges (6 atoms, 12×12×12 k-mesh, spin-polarised): 88 s on 4 vCPUs (AMD EPYC)."]}}